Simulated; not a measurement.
{"formula": "BaMgSn", "space_group": "P6_3/mmc", "property": "spin–orbit splittings at the band edges", "method": {"name": "r²SCAN with spin–orbit coupling", "program": "dft", "known_error": "In our tests on 11 semiconductors with no atom heavier than tellurium, r²SCAN's split-off energies were typically 5% under the measured ones (in Carrier and Wei, arXiv:cond-mat/0403409), while its gaps are usually too narrow, and its spin splittings have had only one test against measurement (Sakano et al., arXiv:1205.3005)."}, "notes": ["The bands, and so the gap, were made self-consistent with spin–orbit coupling, with no atom moved."], "caution": "The crystal's structure or ground state is in some doubt; see the notes after the results.", "structure": {"cell": {"a": 4.999, "c": 9.709}, "sites": [["Ba", "2a", 0, 0, 0], ["Mg", "2c", "1/3", "2/3", 0.25], ["Sn", "2d", "1/3", "2/3", 0.75]], "relaxed_in": "r²SCAN", "starting_structure": "a calculated one from the Alexandria database"}, "values": {"r²SCAN_gap_without_the_coupling_eV": 0.06, "r²SCAN_gap_with_the_coupling_eV": 0.0}, "ground_state": {"method": "r²SCAN", "program": "dft", "energy_above_hull_meV_per_atom": 66, "magnetic_order": "none"}, "notes_on_the_results": {"notes": ["With the coupling any gap is under 0.05 eV in this functional, so there are no band edges to tell of.", "The remaining notes are on the crystal's structure and ground state.", "The crystal lies 66 meV per atom above another structure of this formula, in space group P4/nmm.", "In r²SCAN, a gap as narrow as this crystal's is often half the real one, or less."]}, "run_times": {"this_property": ["r²SCAN+SOC single point with band energies (6 atoms, 196 k-points, with a search for the band edges over many further k-points): 7 s on 16 vCPUs (Intel Xeon)."]}}